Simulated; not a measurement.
{"property": "core-level binding energies and their shifts (XPS)", "surface": "α-cristobalite SiO₂(101) with 4.9 single silanols per nm²", "species": "BBr3 (boron tribromide), adsorbed whole. Its B is bonded to 1 O of the surface. It accepts 1 hydrogen bond.", "structure_from": "r²SCAN+rVV10 in our DFT code relaxed it, after a search with a learned potential. It's a structure in which the adsorbate stays whole, but not the lowest.", "series": ["Core levels after adsorption of compounds of B on α-cristobalite SiO₂(101) with 4.9 single silanols per nm², changing the ligands", "Core levels after adsorption of the compounds MBr3 on α-cristobalite SiO₂(101) with 4.9 single silanols per nm², changing the central atom M", "Core levels after adsorption of BBr3 on the metals, nitrides and oxides that meet in selective deposition, changing the surface"], "slab": "The slab was cut from the bulk crystal, with two sheets of tetrahedra. Its lowest layers are held at the bulk's places, and their cut bonds are capped with H. Its top was annealed with the learned potential PET-MAD-S 1.6, and r²SCAN+rVV10 then chose among several forms. Here its cell has 64 O, 32 Si, 16 H, B and 3 Br in all, on 1.63 nm², which makes 0.61 of the added species per nm².", "definition": "A binding energy is the energy that takes one electron out of that atom's core shell, with the other electrons relaxed and the nuclei held, as in the main line of an X-ray photoelectron spectrum (XPS). It counts from the clean face's vacuum level, with the substrate's own lines held where they are on the clean face, as spectra are aligned in practice. A measured spectrum counts from the sample's Fermi level, and so lies several eV lower, so it's the distances between the lines here, the substrate's included, that compare with one. A shift is this line less the other, so that a positive one is a higher binding energy. Its initial-state part is the change in the depth of the shell's Kohn–Sham level without a hole, and its final-state part is the rest, which is negative where the hole is better screened. Satellites, multiplets and vibrations are left out.", "method": "Plane-wave PAW DFT in VASP 6.6.1, in r²SCAN, HSE06 and PBEsol, all on that one structure, with a cutoff of 450 eV, real-space projectors, Gaussian smearing of 0.05 eV, the Γ point, and the Coulomb kernel cut off across the vacuum. The PAW files are O, Si_GW, H, B and Br_GW. Each energy is the difference of two self-consistent total energies, with and without the hole (ΔSCF). The hole is spherical and has no spin, and the rest of the core is frozen. The runs have no spin. The electron leaves the slab. Our own classical correction turns the thin slab, with a hole in every cell, into a thick solid with one hole. It treats the hole as a charge in a layered dielectric (after Komsa and Pasquarello, Phys. Rev. Lett. 110, 095505, 2013), whose permittivity is the slab's own answer to a field in r²SCAN. With a hole the bands' fillings are held, with few or no empty bands, so VASP's warnings of too few bands and of their order are expected. The energy is minimised until a step gains under 3 meV, or for at most 16 steps (twice, if those still gain over 30), in PBEsol from the ground state's orbitals, and then in each other functional from the last one's. That aims at the state which grows out of the ground state, though where the hole pulls an empty level down, electrons can drift into it. Charges are Bader's, from critic2, and count the hole's own. They're only a rough guide to a shift, since a hole makes its atom's basin swell, and the border between two atoms of one element moves easily. So a species' gain of Bader electrons overstates what the hole draws from the slab, most of all where its atom is bonded to the surface. A bond here is a distance within about 0.4 Å of the sum of two covalent radii.", "scale": "The calculation gives only differences, so each functional is made to match one measured line of each element, which no shift depends on: B 1s at 199.98 eV in BCl3 gas (as given by Beach, 1985); Br 3d5/2 at 77.36 eV in HBr gas (as given by Beach, 1985); O 1s at 539.9 eV in H2O gas (as given by Ozaki et al., 2016); Si 2p3/2 at 107.1 eV in SiH4 gas (our estimate from the 107.3 eV that Ozaki et al., 2016 give for Si 2p, which we take for the doublet's centre).", "known_errors": "Our lab check was on OH, water and small molecules on oxides, half of them on TiO₂. r²SCAN missed 14 measured shifts between two lines of one element in one sample by 0.30 eV on average, or 11% of their mean size (HSE06 by 0.31 eV and PBEsol by 0.29 eV), and by 1.1 at most, and had the right sign in 14 of the 14 of 0.2 eV or more. It missed 4 distances between lines of unlike elements by 0.34 eV on average, or 0.16% (HSE06 by 0.26 eV and PBEsol by 0.53 eV), and by 0.5 at most. That met our own marks. It had no case like this one, with such a species on this sort of substrate, so these values' errors may be larger. On the molecules by which we chose the PAW files, r²SCAN's shifts differed on average from those of all-electron PySCF, whose whole core relaxes, by 0.10 eV for B (3%; 5 molecules; 0.12 eV in the final-state part alone), 0.08 eV for Br (3%; 4 molecules; 0.01 eV in the final-state part alone), 0.03 eV for O (2%; 8 molecules; 0.05 eV in the final-state part alone) and 0.18 eV for Si (7%; 6 molecules; 0.11 eV in the final-state part alone). In tests on a few insulators and semiconductors, a line moved by 0.03 eV on average and 0.16 at most with the holes twice as far apart, at the same coverage (21 holes, in PBEsol); by 0.03 eV on average and 0.10 at most with a thicker slab (9 holes, in PBEsol); by 0.01 eV on average and 0.08 at most with a finer k-mesh (15 holes, in PBEsol); by 0.03 eV on average and 0.13 at most with a cutoff of 600 eV and exact projectors (9 holes, in r²SCAN). Between our thin slabs of one compound, the distance of the substrate's own lines from each other varies by up to about 0.4 eV (0.7 in SrTiO₃). No shift of a surface species from a free molecule was checked against measurements, and such a one also has the error of the face's vacuum level. The lines are for this coverage, and include the field of the species in the other cells. In three PBEsol tests outside metals, a quarter of the coverage moved a line by 0.14 to 0.37 eV, or 14 to 27% of the species' change to the vacuum level. A line also depends on its structure: bonds 0.02 Å shorter moved one molecule's Hf 4f by 0.22 eV.", "substrate": {"about": "Its own lines are of a hole on one atom near the clean slab's middle, which is only 4 Å under its outermost atoms, moved by their initial-state shifts to the mean of that element's atoms there.", "binding_energy_eV": {"Si 2p3/2": {"r²SCAN": 108.64, "HSE06": 108.69, "PBEsol": 108.4}, "O 1s": {"r²SCAN": 537.97, "HSE06": 537.95, "PBEsol": 537.94}}, "electronic_permittivity_in_the_slab's_middle_in_r²SCAN": 2.2, "change_of_the_vacuum_level_from_the_clean_face's_in_r²SCAN_eV": 0.55}, "lines": [{"line": "B 1s", "atom": "B1", "which_is": "B in BBr3, bonded to 3 Br, and to O of the surface", "atoms_like_it_with_itself": 1, "bond_lengths_ang": {"Br": [1.98, 2.0, 2.02], "surface O": [1.55]}, "height_over_the_clean_face's_outermost_heavy_atom_ang": 1.4, "binding_energy_eV": {"r²SCAN": 198.45, "HSE06": 198.39, "PBEsol": 198.49}, "shifts": [{"from": "free BBr3's B bonded to 3 Br", "eV": {"r²SCAN": -0.83, "HSE06": -0.91, "PBEsol": -0.83}, "initial-state_part_in_r²SCAN_eV": -0.19, "final-state_part_in_r²SCAN_eV": -0.64}], "in_r²SCAN": {"bader_charge_without_and_with_the_hole_e": [1.79, 0.46], "species'_gain_of_bader_electrons_with_the_hole": 0.34, "correction_for_the_hole's_images_already_included_eV": 2.22}}, {"line": "Br 3d5/2", "atom": "Br2", "which_is": "Br in BBr3, bonded to B", "atoms_like_it_with_itself": 3, "bond_lengths_ang": {"B": [2.02]}, "hydrogen_bonds": ["accepted from O, 2.35 Å from the H"], "height_over_the_clean_face's_outermost_heavy_atom_ang": 2.1, "binding_energy_eV": {"r²SCAN": 75.03, "HSE06": 75.04, "PBEsol": 75.05}, "shifts": [{"from": "free BBr3's Br bonded to B", "eV": {"r²SCAN": -1.68, "HSE06": -1.69, "PBEsol": -1.65}, "initial-state_part_in_r²SCAN_eV": -0.95, "final-state_part_in_r²SCAN_eV": -0.73}], "in_r²SCAN": {"bader_charge_without_and_with_the_hole_e": [-0.58, 0.11], "species'_gain_of_bader_electrons_with_the_hole": 0.1, "range_of_the_like_atoms'_initial-state_shifts_from_this_one_eV": [-0.31, 0.04], "correction_for_the_hole's_images_already_included_eV": 2.25}}, {"line": "O 1s", "atom": "O3", "which_is": "surface O bonded to H and Si, and to B of the species", "atoms_like_it_with_itself": 1, "bond_lengths_ang": {"H": [0.99], "Si": [1.71], "species B": [1.55]}, "hydrogen_bonds": ["donated to O, 1.90 Å from the H"], "height_over_the_clean_face's_outermost_heavy_atom_ang": -0.1, "binding_energy_eV": {"r²SCAN": 540.16, "HSE06": 540.17, "PBEsol": 540.05}, "shifts": [{"from": "the substrate's own line", "eV": {"r²SCAN": 2.19, "HSE06": 2.22, "PBEsol": 2.11}, "initial-state_part_in_r²SCAN_eV": 2.24, "final-state_part_in_r²SCAN_eV": -0.05}], "in_r²SCAN": {"bader_charge_without_and_with_the_hole_e": [-1.57, -1.02], "correction_for_the_hole's_images_already_included_eV": 2.1}}], "agreement_of_the_functionals": {"shifts_whose_sign_they_agree_on": 3, "shifts_whose_sign_they_disagree_on": 0, "their_mean_span": "0.08 eV, or 5% of the shifts' mean size"}, "clean_face's_top_atoms'_binding_energies_in_r²SCAN_eV": ["O bonded to H and Si, 0.3 Å deep: 538.52", "O bonded to 2 Si, 1.3 Å deep: 538.13", "O bonded to 2 Si, 1.9 Å deep: 538.04", "O bonded to 2 Si, 2.9 Å deep: 537.98"], "structure": {"about": "In Å, with z along the outward normal. The atoms with lines are numbered, and the rest of the species and the slab's nearest atoms follow.", "cell_ang": [[12.857, 0.0, 0.0], [-2.052, 12.692, 0.0], [0.0, 0.0, 21.0]], "atoms": ["B1 0.00 0.00 0.00", "Br2 -1.47 -1.18 0.71", "O3 0.14 -0.36 -1.50", "Br 1.74 -0.40 0.85", "Br -0.49 1.94 0.06", "H 0.21 -1.35 -1.63", "Si 0.36 0.60 -2.90", "H -2.98 -0.63 -1.01", "O 0.53 -0.56 -3.99", "O -0.99 1.41 -3.17", "O 1.63 1.56 -2.75", "H -3.03 2.59 -0.92", "O 0.46 -3.22 -1.84", "H 1.28 -3.35 -1.35", "O -3.43 -0.23 -1.77", "O 2.73 -1.70 -3.18", "Si 1.60 -1.73 -4.33"]}, "run_times": ["the ground state of a slab in VASP, in PBEsol and then r²SCAN and then HSE06, with its answer to a field (116 atoms): 1,345 s on 16 vCPUs (AMD EPYC).", "a core hole of a slab in VASP, in PBEsol and then r²SCAN and then HSE06, 3 runs (116 atoms): 731 to 850 s each on 16 vCPUs (AMD EPYC, Intel Xeon)."]}